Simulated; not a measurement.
{"formula": "K2CeDySe4", "space_group": "P2/m", "property": "effective masses", "method": {"name": "r²SCAN+rVV10 without spin–orbit coupling or phonons, as the bare bands' conductivity masses, averaged over each edge's carriers at 300 K", "program": "Our DFT code and BoltzTraP2 26.3.1", "known_error": "We have no test on magnets or on bands as narrow as its holes', whose masses depend strongly on the functional, and whose real carriers often hop as small polarons."}, "notes": ["A carrier's mass is the harmonic mean over directions.", "The distance to the next band is the least at one k-point, among the states within 0.1 eV of the edge.", "A density-of-states mass is that of one band with both spins which would hold as many carriers.", "Real 4f levels, which are left out, can lie within the gap, and then take the place of a band edge.", "The moments are held in their order, which a real crystal may have lost at 300 K. Another order, even of nearly the same energy, can halve or double a heavy mass.", "Values are capped at 50 mₑ. A heavier mass is only rough, and the interpolation's noise can make it far too light.", "Coordinates of k are in the reciprocal axes of the conventional cell.", "The remaining notes are on the crystal's structure and ground state.", "Dy is calculated as trivalent, with its 4f electrons held in the core, so their moment and levels are left out. Its PAW file is pslibrary's, regenerated with an added f projector that was set by agreement with VASP.", "r²SCAN leaves the 4f electron of trivalent Ce at the Fermi level, which can make an insulator a metal. A partly filled 4f shell has several states in r²SCAN, and a calculation can end in one that is up to 0.1 eV per atom above the lowest.", "r²SCAN+rVV10 can choose the wrong magnetic order, or give one to a crystal that really has none."], "caution": "Some of these results are doubtful; see the notes after them.", "values": {"electron_mass_mₑ": 1.7, "electron_masses_by_direction_mₑ": {"at 17° from c": 1.9, "across that direction": 1.6}, "electron_density_of_states_mass_mₑ": 1.1, "effective_density_of_conduction_states_at_300_K_per_cm3": 2.8e+19, "conduction_bottom_at": "zone-boundary point k = (0.5, 0.5, −0.5)", "distance_to_the_next_conduction_band_of_its_spin_eV": 0.0, "distance_to_the_conduction_bottom_of_the_other_spin_eV": 0.08, "hole_mass_mₑ": "over 50", "hole_masses_by_direction_mₑ": {"along b": 24, "at 8° from c": "over 50", "at 8° from the normal to the bc plane": "over 50"}, "hole_density_of_states_mass_mₑ": 16, "effective_density_of_valence_states_at_300_K_per_cm3": 1.5e+21, "valence_top_at": "zone-boundary point k = (0, 0.5, 0)", "distance_to_the_next_valence_band_of_its_spin_eV": 1.49, "distance_to_the_valence_top_of_the_other_spin_eV": 1.5}, "structure": {"cell": {"a": 7.394, "b": 4.264, "c": 7.937, "beta": 108.03}, "sites": [["K", "1a", 0, 0, 0], ["K", "1e", 0.5, 0.5, 0], ["Ce", "1f", 0, 0.5, 0.5], ["Dy", "1g", 0.5, 0, 0.5], ["Se", "2m", 0.2469, 0, 0.7124], ["Se", "2n", 0.2724, 0.5, 0.2914]], "relaxed_in": "r²SCAN+rVV10", "starting_structure": "a calculated one from the Alexandria database"}, "ground_state": {"method": "r²SCAN+rVV10", "program": "our DFT code", "energy_above_hull_meV_per_atom": 7, "magnetic_order_without_the_4f_moments_of_Dy": "ferromagnetic", "kind_of_order_is_decided_in_this_method": false}, "notes_on_the_results": {"notes": ["The valence band comes within 0.02 eV of its top at the zone-boundary point k = (0.5, 0.5, −0.5) too.", "Holes, whose edge lies at the zone-boundary point k = (0, 0.5, 0): 23.9 mₑ along b, 1300 at 8° from c and 3000 at 8° from the normal to the bc plane, with a harmonic mean of 70. Their band comes within 0.02 eV of that edge at the zone-boundary point k = (0.5, 0.5, −0.5), where the gap counts as direct. Their density-of-states mass, that of one band with both spins which would hold as many carriers as all their valleys do, is 15.5 mₑ. At the edge's own wavevector, the next band of its spin lies 2.11 eV lower. Among the states within 0.1 eV of the edge, that vertical distance falls to about 1.49 eV. The other spin's edge lies about 1.50 eV lower.", "HSE06 puts the valence top at Γ, so the holes' masses may differ from these.", "The gap of these bands, 0.84 eV, is well under HSE06's, 2.78, so their edges may be other states than the real ones, or have other shapes.", "The conduction band may be cerium's 4f, which r²SCAN misplaces.", "The remaining notes are on the crystal's structure and ground state.", "The magnetic order is undecided, since the lowest states are too close to rank with confidence.", "The gap depends on the order: in r²SCAN+rVV10 and on the same k-points, another state, with opposed spins and no net moment, has a gap that is 0.07 eV wider.", "Beside the open 4f shell of trivalent Ce, the gap in r²SCAN+rVV10 usually opens at the 4f levels, and one of this size was typically a third of HSE06's in our tests."]}, "run_times": {"this_property": ["Our DFT code, r²SCAN+rVV10 single point with band energies, 5 runs (8 atoms, 168 k-points, spin-polarised): from 23 s (bands at 72 k-points) to 35 s (bands at 320 k-points) on 16 vCPUs (AMD EPYC), summing to 2.7 min.", "BoltzTraP2, band interpolation and Boltzmann transport (8 atoms, 8 bands, 578 irreducible k-points): 9 s on 4 vCPUs (AMD EPYC).", "Together these used 43 vCPU-minutes."]}}